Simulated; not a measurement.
{"formula": "Rb2CoBr5", "space_group": "Pmmm", "property": "relaxed structure and formation energy", "method": {"name": "r²SCAN+U+rVV10 (U = 2.3 eV on Co)", "program": "dft", "known_error": "On oxides and halides with a U in our tests, it missed measured formation enthalpies by 0.03 eV per atom and volumes by 2% on average. Its competing phases and elements may have used any of our builds. Put on one zero, their energies agreed within 0.13 meV per atom in nine of ten, but about one magnetic run in fifty ended in another state."}, "notes": ["A learned potential took the relaxation's first steps, and DFT finished it. No distortion of lower symmetry was looked for, except any that an order of spins or orbitals brings, so the crystal may be unstable against one.", "The hull is built from a list of measured and predicted phases of these elements, in the same method. Most of those were relaxed by a learned potential and then loosely by DFT, which in a few left the potential's cell as it was.", "The energies of the metals with a U, and of O₂, F₂ and Cl₂, each have a shift that is fitted to measured formation enthalpies.", "The states at the Fermi level are averaged over about 0.1 eV.", "A label such as Rb1 counts that element's sites, in the structure's order.", "The formation energy is relative to bcc Rb, Co's fitted energy and solid Br₂.", "Our list of phases has no other structure of this formula, so none was compared.", "r²SCAN+U+rVV10 can choose the wrong magnetic order, or give one to a crystal that really has none.", "With a U, an order of the d orbitals can distort a crystal far more than it really does."], "caution": "Some of these results are doubtful; see the notes after them.", "structure": {"cell": {"a": 5.251, "b": 7.068, "c": 7.103}, "sites": [["Rb", "1a", 0, 0, 0], ["Rb", "1g", 0, 0.5, 0.5], ["Co", "1d", 0.5, 0, 0.5], ["Br", "1c", 0, 0, 0.5], ["Br", "4v", 0.5, 0.2478, 0.2514]], "relaxed_in": "r²SCAN+U+rVV10 (U = 2.3 eV on Co)", "before_relaxation": {"source": "a calculated one, made by putting other elements into a structure from the Materials Project or the Crystallography Open Database and relaxing it with the learned potential PET-OMat", "space_group": "P4/mmm", "cell": {"a": 7.439, "c": 5.075}, "sites": [["Rb", "2e", 0, 0.5, 0.5], ["Co", "1a", 0, 0, 0], ["Br", "1b", 0, 0, 0.5], ["Br", "4j", 0.2309, 0.2309, 0]]}}, "values": {"formation_energy_eV_per_atom": -1.199, "energy_above_hull_meV_per_atom": 87, "band_gap_eV": 0.0, "states_at_fermi_level_per_eV_per_atom": 0.26, "unenhanced_sommerfeld_coefficient_mJ_per_K2_per_mol_of_atoms": 0.62, "density_g_per_cm3": 3.96, "volume_Å3_per_atom": 32.95, "magnetic_order": "antiferromagnetic", "kind_of_order_is_decided_in_this_method": true, "net_moment_μB_per_formula_unit": 0.0, "dimensions_of_bonding": 3, "is_polar": false, "nearest_neighbours_Å": {"Co–Br": 2.49, "Rb–Br": 3.53}, "neighbours": {"Rb1": "10 Br (2 at 3.55 and 8 at 3.63 Å)", "Rb2": "10 Br (2 at 3.53 and 8 at 3.63 Å)", "Co": "6 Br (4 at 2.49 and 2 at 2.63 Å) [CoBr₆ octahedron]", "Br1": "2 Co at 2.63 Å (180° apart) and 4 Rb (2 at 3.53 and 2 at 3.55 Å)", "Br2": "1 Co at 2.49 Å and 4 Rb at 3.63 Å"}, "lowest_mixture_of_other_formulas": [{"formula": "Rb2CoBr4", "space_group": "P2_1/m", "share_of_atoms": 0.656, "formation_energy_eV_per_atom": -1.459, "structure_is_by_analogy": true}, {"formula": "RbBr3", "space_group": "Pnma", "share_of_atoms": 0.25, "formation_energy_eV_per_atom": -1.063, "structure_is_by_analogy": true}, {"formula": "CoBr2", "space_group": "P-3m1", "share_of_atoms": 0.094, "formation_energy_eV_per_atom": -0.68}], "energy_above_that_mixture_meV_per_atom": 87}, "notes_on_the_results": {"notes": ["The crystal's structure is within 0.1 Å of space group P4/mmm.", "The crystal's relaxation began in space group P4/mmm with 8 atoms in the primitive cell, and didn't keep that symmetry.", "Through its 6 Br, Co shares corners with 2 Co (Co–Br–Co 180°). That count leaves out Rb.", "Occupations of the d shells' natural orbitals, out of 1 for each spin, with U = 2.3 eV on Co: Co, majority 1.00 × 3, 0.99, 0.90 and minority 1.00, 0.99, 0.24, 0.17, 0.05.", "The electrons with a U may settle in several states, and this is the lowest that a search found in this cell. The orbitals with a U have less symmetry than the starting structure, and the atoms were free to follow.", "It has no gap, as the valence and conduction bands overlap, by at least 0.56 eV.", "The crystal comes out as a metal with its U, which suits insulators: a U favours moments, and an order of charges or orbitals that would open a gap can be missed."]}, "run_times": {"relaxation_and_ground_state": ["r²SCAN+U+rVV10 single point, 12 runs: from 10 s (8 atoms, 45 k-points, spin-polarised) to 37 s (8 atoms, 40 k-points, spin-polarised) on 4 vCPUs (Intel Xeon), summing to 4.6 min.", "r²SCAN+U+rVV10 single point, 9 runs (spin-polarised, light settings): from 7 s (16 atoms, 36 k-points) to 27 s (32 atoms, 18 k-points) on 16 vCPUs, summing to 2.1 min.", "r²SCAN+U+rVV10 search for the lowest filling of the orbitals, 3 runs (spin-polarised, light settings): from 67 s (16 atoms, 4 k-points) to 8.5 min (8 atoms, 8 k-points) on 4 vCPUs (Intel Xeon), summing to 12 min.", "r²SCAN+U+rVV10 relaxation, 7 runs (spin-polarised): from 25 s (8 atoms, 144 k-points, 6 steps) to 1.7 min (16 atoms, 192 k-points, 3 steps) on 16 vCPUs, summing to 5.4 min.", "r²SCAN+U+rVV10 single point with band energies, 3 runs (16 atoms, 192 k-points, spin-polarised): from 35 s (bands at 149 k-points) to 49 s (bands at 20 k-points) on 16 vCPUs, summing to 2.0 min.", "Together these used 3.6 vCPU-hours."]}}